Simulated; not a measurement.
{"formula": "Be4B6O12Se", "space_group": "I-43m", "property": "refractive index and optical absorption", "method": {"name": "r²SCAN by independent particles, moved to HSE06's gap, without excitons, local fields, phonons or spin–orbit coupling", "program": "dft", "known_error": "In our tests on 54 crystals with direct gaps over 1.2 eV, it missed the refractive index measured below the gap by 3% on average, while Abbe numbers were about a quarter too high, and absorption near the edge was often only half the measured."}, "notes": ["The onsets share the error of HSE06's gap. In our tests on 19 crystals other than halides to which it gave over 6 eV, HSE06 missed the measured gap, mostly an edge of absorption, by 0.65 eV on average, and was usually too narrow.", "The remaining notes are on the crystal's structure and ground state.", "The gap in r²SCAN is typically 20 to 30% too narrow, by our tests."], "caution": "Some of these results are doubtful; see the notes after them.", "values": {"refractive_index_at_long_wavelengths": 1.76, "electronic_permittivity": 3.08, "refractive_index_at_589_nm": 1.77, "abbe_number": 73, "onset_of_direct_absorption_at_1_per_μm_eV": 8.51, "onset_above_band_gap_eV": 0.02, "onset_of_direct_absorption_at_10_per_μm_eV": 8.68, "direct_absorption_at_589_nm_per_μm": 0, "efficiency_of_an_ideal_solar_cell_0.5_μm_thick_by_direct_absorption_percent": 0.0}, "structure": {"cell": {"a": 7.209}, "sites": [["Be", "8c", 0.1812, 0.1812, 0.1812], ["B", "12d", 0.25, 0.5, 0], ["O", "24g", 0.1381, 0.1381, 0.4001], ["Se", "2a", 0, 0, 0]], "relaxed_in": "r²SCAN", "starting_structure": "a guess, made by putting other elements into another crystal's structure, and relaxing or resizing it with learned potentials"}, "ground_state": {"method": "r²SCAN", "program": "dft", "energy_above_hull_meV_per_atom": 0, "magnetic_order": "none"}, "notes_on_the_results": {"notes": ["Every transition is moved up by 0.78 eV, which makes the least direct gap 8.50 eV, as in HSE06. That is also its band gap, to within 0.02 eV.", "The transition across r²SCAN's least direct gap, at Γ, is allowed: its Kane energy 2|p|²/m is 9.64 eV, as a mean over polarisations. That is summed over the 3 transitions within about 0.03 eV of the lowest.", "Up to 16 eV, the mean ε₂, smoothed by 0.1 eV, has peaks of 7.2 at 9.2 eV, 4.7 at 10.3 eV, 3.6 at 12.9 eV and 3.8 at 14.3 eV.", "Spin–orbit coupling, which is left out, narrows the band gap by 0.07 eV, and may move the onsets by as much."]}, "run_times": {"this_property": ["HSE06 single point with band energies (23 atoms, 3×3×3 k-mesh, bands at 6 k-points): 17 s on 16 vCPUs (AMD EPYC).", "r²SCAN single point with independent-particle optics (23 atoms, 5×5×5 k-mesh, 116 bands, k·p interpolation between the k-points): 30 s on 4 vCPUs (AMD EPYC).", "r²SCAN single point with independent-particle optics (23 atoms, 5×5×5 k-mesh, 1 k-point for the optics, 43 empty bands): 11 s on 4 vCPUs (AMD EPYC).", "Together these used 7.3 vCPU-minutes."]}}